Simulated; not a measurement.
{"formula": "MnAl2O4", "space_group": "Imma", "property": "effective masses", "method": {"name": "r²SCAN+U without spin–orbit coupling or phonons, as the bare bands' conductivity masses, averaged over each edge's carriers at 300 K", "program": "The DFT code and BoltzTraP2 26.3.1", "known_error": "We have no test on magnets, whose masses depend strongly on the functional and the U."}, "notes": ["A carrier's mass is the harmonic mean over directions.", "The distance to the next band is the least at one k-point, among the states within 0.1 eV of the edge.", "The moments are held in their order, which a real crystal may have lost at 300 K. Another order, even of nearly the same energy, can halve or double a heavy mass.", "Values are capped at 50 mₑ. A heavier mass is only rough, and the interpolation's noise can make it far too light.", "These masses can depend strongly on the U, and with the same U two codes differed by a quarter in one of our tests. Real carriers in such a crystal may hop as small polarons, which are left out.", "The remaining notes are on the crystal's structure and ground state.", "In our tests on oxides of divalent Mn or Ni, the gap in r²SCAN with a U was mostly too narrow, by up to 1.8 eV.", "r²SCAN+U can choose the wrong magnetic order, or give one to a crystal that really has none."], "values": {"electron_mass_mₑ": 0.38, "electron_masses_by_direction_mₑ": {"along a": 0.36, "along b": 0.38, "along c": 0.39}, "electron_density_of_states_mass_mₑ": 0.37, "effective_density_of_conduction_states_at_300_K_per_cm3": 5.7e+18, "distance_to_the_next_conduction_band_of_its_spin_eV": 1.64, "hole_mass_mₑ": 2.4, "hole_masses_by_direction_mₑ": {"along b": 1.4, "along a": 2.0, "along c": "over 50"}, "hole_density_of_states_mass_mₑ": 4.8, "effective_density_of_valence_states_at_300_K_per_cm3": 2.6e+20, "distance_to_the_next_valence_band_of_its_spin_eV": 0.0}, "structure": {"cell": {"a": 5.682, "b": 5.88, "c": 8.263}, "sites": [["Mn", "4c", 0.25, 0.25, 0.25], ["Al", "4a", 0, 0, 0], ["Al", "4e", 0, 0.25, 0.6381], ["O", "8h", 0, 0.0119, 0.7714], ["O", "8i", 0.236, 0.25, 0.9915]], "relaxed_in": "r²SCAN+U (U = 1.7 eV on Mn)", "starting_structure": "a guess, made by putting other elements into another crystal's structure, and relaxing or resizing it with learned potentials"}, "ground_state": {"method": "r²SCAN+U", "program": "dft", "energy_above_hull_meV_per_atom": 125, "magnetic_order": "antiferromagnetic"}, "notes_on_the_results": {"notes": ["Holes: 1.39 mₑ along b, 1.97 along a and 130 along c, with a harmonic mean of 2.43. Their density-of-states mass, with all bands and valleys, is 4.78 mₑ. At the edge's own wavevector, the next band of its spin lies 0.03 eV lower. Among the states within 0.1 eV of the edge, that vertical distance falls to zero.", "The magnetic cell is twice as large as the crystal's primitive cell. That folds the bands, so the next band can be the same one, brought from another wavevector.", "The remaining notes are on the crystal's structure and ground state.", "The crystal lies 125 meV per atom above another structure of this formula, one from the Materials Project in space group Fd-3m."]}, "run_times": {"this_property": ["r²SCAN+U single point with band energies, 6 runs (28 atoms, 150 k-points, spin-polarised): from 19 s (bands at 35 k-points) to 55 s (bands at 320 k-points) on 16 vCPUs (AMD EPYC), summing to 3.7 min.", "BoltzTraP2, band interpolation and Boltzmann transport (28 atoms, 10 bands, 379 irreducible k-points): 18 s on 4 vCPUs (AMD EPYC).", "Together these used 61 vCPU-minutes."]}}